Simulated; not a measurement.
{"formula": "La2Au2Zn", "space_group": "C2/m", "property": "Bader charges", "method": {"name": "r²SCAN, with Bader's analysis of the density", "program": "our DFT code", "known_error": "In our tests on over 100 crystals, our DFT code's and VASP's mean charges of an element differed by 0.01 e in the median, and by about 0.3 e at most, in perchlorates, where our DFT code's match a calculation with all the electrons."}, "notes": ["Sites are numbered by element in the order of the structure's list, and are given only where an element's atoms differ by 0.05 e or more.", "A Bader charge is not an oxidation state: in a salt it's usually smaller, and in an alloy it also counts how the atoms share the space.", "Our own script averages the atoms' charges, and gives any maximum of the density on a bond between two like atoms of a non-metal or metalloid to those atoms.", "Electrons between the atoms, as in an electride, count as an atom's unless the density has a maximum there.", "The values leave out spin–orbit coupling."], "structure": {"cell": {"a": 11.028, "b": 4.511, "c": 11.294, "beta": 117.26}, "sites": [["La", "4i", 0.0194, 0, 0.3456], ["La", "4i", 0.1884, 0, 0.1115], ["Au", "4i", 0.3508, 0, 0.4279], ["Au", "4i", 0.4767, 0, 0.1196], ["Zn", "4i", 0.278, 0, 0.653]], "relaxed_in": "r²SCAN", "starting_structure": "a calculated one from the Alexandria database"}, "values": {"mean_charges_e": {"La": 1.46, "Au": -1.41, "Zn": -0.12}, "charges_of_unlike_sites_e": {"La1": 1.5, "La2": 1.42, "Au1": -1.25, "Au2": -1.56}, "mean_basin_volumes_Å3": {"La": 23.9, "Au": 29.7, "Zn": 17.6}}, "ground_state": {"method": "r²SCAN", "program": "our DFT code", "energy_above_hull_meV_per_atom": 40, "magnetic_order": "none"}, "run_times": {"this_property": ["Our DFT code, r²SCAN single point with Bader charges (10 atoms, 450 k-points): 15 s on 16 vCPUs (AMD EPYC)."]}}